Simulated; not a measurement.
{"formula": "AgCu4F7", "space_group": "Imm2", "property": "electric field gradients and quadrupole couplings", "method": {"name": "r²SCAN+U (U = 3 eV on Cu)", "program": "dft", "known_error": "In our tests on 74 crystals, none a known magnet or with a U, 83 quadrupole couplings lay typically 10% from the measured ones, but small ones can be far off, and in four salts with nearly degenerate d orbitals Fe's Mössbauer splittings were mostly 1.6 to 3 times too large."}, "notes": ["The gradients are for atoms at rest. Vzz is the tensor's principal value of largest size. A coupling is the size of eQVzz/h, for the isotope's tabulated quadrupole moment Q (Stone, IAEA, INDC(NDS)-0833, 2021). A site's number counts its element's sites in the structure's order.", "The gradients are those of the magnetic state, whose order, uneven filling of the orbitals or slight distortion can give a site a gradient or an asymmetry that the structure's symmetry forbids. Where it makes a site's atoms differ, the largest is given. An NQR line leaves out the hyperfine field of that order, which would split it.", "The remaining notes are on the crystal's structure and ground state.", "In our tests on five chlorides and bromides, the gap in r²SCAN with a U was up to 1.5 eV too narrow. We have tested no fluoride, whose gap may be several eV too narrow.", "r²SCAN+U can choose the wrong magnetic order, or give one to a crystal that really has none.", "Where Cu is beyond divalent, the gap and the moments can be false: r²SCAN with a U gave both to LaCuO₃, whose films are paramagnetic metals (Wang et al., arXiv:2504.07369, 2025)."], "caution": "The crystal's structure or ground state is in some doubt; see the notes after the results.", "structure": {"cell": {"a": 3.876, "b": 16.15, "c": 4.746}, "sites": [["Ag", "2a", 0, 0, 0], ["Cu", "4d", 0, 0.2425, 0.4737], ["Cu", "4d", 0, 0.4241, 0.1446], ["F", "2b", 0, 0.5, 0.8284], ["F", "4d", 0, 0.1278, 0.4849], ["F", "4d", 0, 0.2562, -0.0214], ["F", "4d", 0, 0.3586, 0.4772]], "relaxed_in": "r²SCAN+U (U = 3 eV on Cu)", "starting_structure": "a calculated one from the Alexandria database"}, "values": {"sites": {"Ag": {"Vzz_1e21_V_per_m2": 3.16, "asymmetry": 0.43}, "Cu1": {"Vzz_1e21_V_per_m2": -17.5, "asymmetry": 0.37, "Vzz_axis": "along c", "isotope": "63Cu", "quadrupole_coupling_size_MHz": 92.9, "highest_NQR_line_MHz": 47.5}, "Cu2": {"Vzz_1e21_V_per_m2": 4.87, "asymmetry": 0.07, "Vzz_axis": "at 87° to its shortest bond (to F)", "isotope": "63Cu", "quadrupole_coupling_size_MHz": 25.9, "highest_NQR_line_MHz": 13.0}, "F1": {"Vzz_1e21_V_per_m2": 10.1, "asymmetry": 0.06}, "F2": {"Vzz_1e21_V_per_m2": 9.15, "asymmetry": 0.47}, "F3": {"Vzz_1e21_V_per_m2": 12.2, "asymmetry": 0.68}, "F4": {"Vzz_1e21_V_per_m2": 12.5, "asymmetry": 0.45}}}, "ground_state": {"method": "r²SCAN+U", "program": "dft", "energy_above_hull_meV_per_atom": 136, "magnetic_order": "antiferromagnetic"}, "notes_on_the_results": {"notes": ["By Löwdin's projections, Cu1's d orbitals hold 9.19 electrons, and dxy + dx²−y² − (dxz + dyz)/2 − dz² is −0.71, with z along the axis of Vzz; Cu2's d orbitals hold 9.72 electrons, and dxy + dx²−y² − (dxz + dyz)/2 − dz² is −0.05, with z along the axis of Vzz. These counts move charge from anions to cations, so they compare only between sites with like neighbours, and to about 0.03 electron. A positive imbalance makes Vzz more positive, but uneven p orbitals, which aren't counted, often outweigh it.", "The remaining notes are on the crystal's structure and ground state.", "The lowest calculated mixture of competing phases rests on the fitted energy of Cu, with which that metal's compounds are usually off by 0.1 eV for each of its atoms, and seldom by over 0.3. Alloys and other metal-rich compounds of Cu are left out in r²SCAN+U, and one of them might lower the mixture.", "The electrons with a U may settle in several states, and this is the lowest that a search found in this cell."]}, "run_times": {"this_property": ["r²SCAN+U single point with electric field gradients (24 atoms, 400 k-points, spin-polarised): 5.2 min on 16 vCPUs (AMD EPYC).", "r²SCAN+U single point (24 atoms, 400 k-points, spin-polarised): 7.0 min on 16 vCPUs (AMD EPYC).", "Together these used 3.2 vCPU-hours."]}}